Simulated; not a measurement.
{"formula": "Ti4Ir7Si6", "space_group": "Im-3m", "property": "relaxed structure and formation energy", "method": {"name": "r²SCAN", "program": "our DFT code", "known_error": "On alloys and other crystals with few anions or none in our tests, it missed measured formation enthalpies by 0.05 eV per atom and volumes by 1.5% on average. Its competing phases and elements may have used any of our builds. Put on one zero, their energies agreed within 0.13 meV per atom in nine of ten, but about one magnetic run in fifty ended in another state."}, "notes": ["A learned potential took the relaxation's first steps, and DFT finished it. No distortion of lower symmetry was looked for, except any that an order of spins or orbitals brings, so the crystal may be unstable against one.", "The values with spin–orbit coupling rest on a further run, with no atom moved. All the others leave it out. In our tests on six compounds, our DFT code and VASP differed by 0.01 eV per atom on average in the coupling's effect on the formation energy.", "The hull is built from a list of measured and predicted phases of these elements, in the same method. Most of those were relaxed by a learned potential and then loosely by DFT, which in a few left the potential's cell as it was.", "In our tests the cohesive energies of 22 transition metals missed by 0.4 eV per atom on average, and a compound carries its elements' errors in proportion.", "The states at the Fermi level are averaged over about 0.1 eV.", "A label such as Ir1 counts that element's sites, in the structure's order.", "The formation energy is relative to ω-Ti (lower in r²SCAN than its usual form), fcc Ir and diamond Si.", "Our list of phases has no other structure of this formula, so none was compared."], "structure": {"cell": {"a": 7.882}, "sites": [["Ti", "8c", 0.25, 0.25, 0.25], ["Ir", "2a", 0, 0, 0], ["Ir", "12d", 0.25, 0, 0.5], ["Si", "12e", 0.3155, 0, 0]], "relaxed_in": "r²SCAN", "before_relaxation": {"source": "a calculated one from the Alexandria database", "space_group": "Im-3m", "cell": {"a": 7.924}, "sites": [["Ti", "8c", 0.25, 0.25, 0.25], ["Ir", "2a", 0, 0, 0], ["Ir", "12d", 0.25, 0, 0.5], ["Si", "12e", 0.3141, 0, 0]]}}, "values": {"formation_energy_eV_per_atom": -0.922, "energy_above_hull_meV_per_atom": 39, "cohesive_energy_eV_per_atom": 6.6, "band_gap_eV": 0.0, "states_at_fermi_level_per_eV_per_atom": 0.28, "unenhanced_sommerfeld_coefficient_mJ_per_K2_per_mol_of_atoms": 0.65, "density_g_per_cm3": 11.57, "volume_Å3_per_atom": 14.4, "magnetic_order": "none", "formation_energy_with_spin_orbit_eV_per_atom": -0.905, "band_gap_with_spin_orbit_eV": 0.0, "states_at_fermi_level_with_spin_orbit_per_eV_per_atom": 0.29, "dimensions_of_bonding": 3, "is_polar": false, "nearest_neighbours_Å": {"Ir–Si": 2.45, "Ti–Ir": 2.79}, "neighbours": {"Ti": "6 Ir at 2.79 Å and 6 Si at 2.83 Å [distorted cuboctahedron]", "Ir1": "6 Si at 2.49 Å [octahedron]", "Ir2": "4 Si at 2.45 Å, 4 Ir at 2.79 Å and 4 Ti at 2.79 Å [cuboctahedron]", "Si": "5 Ir (4 at 2.45 and 1 at 2.49 Å) and 4 Ti at 2.83 Å"}, "shortest_distances_of_other_pairs_Å": {"Si–Si": 2.91, "Ti–Ti": 3.94}, "lowest_mixture_of_other_formulas": [{"formula": "TiIrSi", "space_group": "Pnma", "share_of_atoms": 0.618, "formation_energy_eV_per_atom": -1.068, "structure_is_from": "the Materials Project"}, {"formula": "IrSi", "space_group": "Pnma", "share_of_atoms": 0.265, "formation_energy_eV_per_atom": -0.731, "structure_is_from": "the Materials Project"}, {"formula": "Ti2Ir5Si", "space_group": "Pbam", "share_of_atoms": 0.118, "formation_energy_eV_per_atom": -0.914, "structure_is_from": "Alexandria"}], "energy_above_that_mixture_meV_per_atom": 39}, "notes_on_the_results": {"notes": ["No lower state came from starting with parallel spins. The first, coarse run had moments, which died in the relaxation."]}, "run_times": {"relaxation_and_ground_state": ["The learned potential PET-MAD, first guess at the structure, which DFT may not use (17 atoms): 14 s on 4 vCPUs (Intel Xeon).", "Our DFT code, r²SCAN single point, 5 runs (17 atoms): from 7 s (5×5×5 k-mesh, light settings) to 16 s (8×8×8 k-mesh) on 4 vCPUs (AMD EPYC), summing to 60 s.", "Our DFT code, r²SCAN relaxation, 2 runs (17 atoms, 6×6×6 k-mesh, spin-polarised, 5 steps): 12 to 13 s each on 16 vCPUs (AMD EPYC).", "Our DFT code, r²SCAN single point with band energies (17 atoms, 6×6×6 k-mesh, bands at 50 k-points): 5 s on 16 vCPUs (AMD EPYC).", "Our DFT code, r²SCAN single point with density of states (17 atoms, 5×5×5 k-mesh, 10×10×10 k-mesh for the density of states): 8 s on 16 vCPUs (AMD EPYC).", "Our DFT code, r²SCAN+SOC single point with density of states (17 atoms, 5×5×5 k-mesh, 10×10×10 k-mesh for the density of states): 23 s on 16 vCPUs (AMD EPYC).", "Together these used 21 vCPU-minutes."]}}